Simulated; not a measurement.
{"case": "Zn in place of Ge at the interface of GaAs on Ge(110)", "method": "The results below are calculated by density functional theory, and not measured. Each follows the name of its functional. The learned potential PET-MAD relaxed 165 starting structures. From its lowest and displacements of the best, r²SCAN in our DFT code (PAW, 500 eV, Gaussian smearing of 0.1 eV) relaxed 14 to 0.02 eV/Å on a shifted 3×2 k-mesh, and gave the listed sites' values on 8×6. The cell keeps the clean superlattice's size. HSE06, also in our DFT code, ran on the whole cell at r²SCAN's structures. Its value is its difference from r²SCAN on 3×2, added to r²SCAN's. Taking that on 2×2 instead moves the energies and shifts that are given by up to 0.01 eV. For 2 of HSE06's sites our DFT code warned that a state with a gap or unpaired electrons might lie lower, which wasn't pursued. Band edges are the bulk crystal's in the same functional, placed in the cell by the potential at its atoms. A site has spin only where a moment is given. Nothing has spin–orbit coupling.", "check_against_measurements": "Eight partition energies, of B, P and As between Si or Ge and SiGe and of Be and Zn at junctions on GaAs and InP, were compared with values worked out from measured concentrations, after scaling to the measured alloy where that differed. r²SCAN had the preferred side right in all eight and missed them by 0.05 eV (root mean square), and HSE06 by 0.07 eV, against 0.12 eV for guessing no preference. Arsenic was tested only against Ge, and the values on Si are means over two ordered alloys, of which that with 25% Ge gave P no preference. No measurement tested the segregation energies to the interface itself, the shifts, the offsets, any interstitial, any other dopant or host, or any other sort of junction.", "numerical_checks": "In 13 cases at such junctions, r²SCAN single points in VASP came within 0.02 eV of our DFT code's for one segregation energy each and any shift, and a finer k-mesh moved those by up to 0.02 eV. A longer search found no lower site for that energy. In eight more, with Li, Na, Cu, Br, Tl, Pb, Sc and Cd, r²SCAN in VASP came within 0.03 eV.", "limits": "This is one ordered interface at 0 K, with one dopant atom in each cell. It has no steps, dislocations, vacancies, clusters or second phases, which can dominate a real sample, and nothing tests whether so much of the dopant would dissolve.", "interface": "Calculated figures here are r²SCAN's, unless another method is named. The cell is a coherent (110) superlattice of 28 Å of Ge and 28 Å of GaAs, in the diamond and zinc-blende structures, at r²SCAN's lattice constant of Ge (a = 5.676 Å). The GaAs is stretched by 0.2% in the plane. Each interface has as many Ge–Ga as Ge–As bonds, and so is neutral. The atoms and the period were relaxed in r²SCAN from the ideal lattice's sites. No intermixed or stepped interface was tried, and there are no dislocations.", "definitions": "The segregation energy is that of the cell with Zn on the lowest site found at the interface, less that with it on the lowest found in one side's interior, both in place of Ge. It is negative where the dopant prefers the interface, which reaches from about 4.0 Å under the boundary to 4.0 Å over it. The boundary is the height at which Ge, below, meets GaAs. The energies in sites count from that lowest site at the interface. Every cell is neutral and has one dopant, so in an interior too the dopants form a sheet. Its carriers can pass to the other side, 1 to 2 nm away, so that reference isn't a bulk crystal's at a set Fermi level. The shift is the rise that the dopant gives to the bands of GaAs against those of Ge, from the electrostatic potential at each side's deep atoms, followed along its slope to the boundary. Only one of the cell's two interfaces is doped. An offset is the edge of GaAs less that of Ge. Zn was also tried as an interstitial, with DFT only where the potential put that near the lowest. Sites that replace different atoms are compared at the chemical potentials that the crystals Ge and GaAs set. It wasn't tried in place of As or Ga, where it may lie lower.", "warnings": ["There is no value at a lower density, so how far the results are from a lone dopant's is untested."], "dopant_density_in_1e14_per_cm2": 1.46, "segregation_energy_eV": {"from the interior of Ge": {"r2SCAN": -0.16, "HSE06": -0.19}}, "band_offset_shift_eV": {"r2SCAN": null, "HSE06": null}, "lowest_site_at_the_interface": {"relaxed_in": "r2SCAN", "place": "the first atomic layer of Ge", "sort": "in place of Ge", "height_over_the_boundary_A": -0.9, "neighbours": "1 As at 2.39 Å and 3 Ge at 2.43 to 2.46 Å", "replaces_atom": 82}, "band_offsets_eV": {"r2SCAN": {"clean": {"valence": -0.52, "conduction": 0.06}}, "HSE06": {"clean": {"valence": -0.56, "conduction": 0.02}}}, "sites": [{"relaxed_in": "r2SCAN", "place": "the interior of Ge", "sort": "in place of Ge", "height_over_the_boundary_A": -15.0, "neighbours": "4 Ge at 2.39 to 2.43 Å", "replaces_atom": 37, "counts_as_the_interface": false, "energy_eV": {"r2SCAN": 0.16, "HSE06": 0.19}}, {"relaxed_in": "r2SCAN", "place": "the fourth atomic layer of Ge", "sort": "in place of Ge", "height_over_the_boundary_A": -7.0, "neighbours": "4 Ge at 2.39 to 2.44 Å", "replaces_atom": 61, "counts_as_the_interface": false, "energy_eV": {"r2SCAN": 0.16}}, {"relaxed_in": "r2SCAN", "place": "the second atomic layer of Ge", "sort": "in place of Ge", "height_over_the_boundary_A": -3.0, "neighbours": "4 Ge at 2.39 to 2.44 Å", "replaces_atom": 76, "counts_as_the_interface": true, "energy_eV": {"r2SCAN": 0.15, "HSE06": 0.17}, "band_offset_shift_eV": {"r2SCAN": null, "HSE06": null}}, {"relaxed_in": "r2SCAN", "place": "the second atomic layer of Ge", "sort": "in place of Ge", "height_over_the_boundary_A": -3.0, "neighbours": "4 Ge at 2.37 to 2.44 Å", "replaces_atom": 73, "counts_as_the_interface": true, "energy_eV": {"r2SCAN": 0.25}, "band_offset_shift_eV": {"r2SCAN": null}}, {"relaxed_in": "r2SCAN", "place": "the first atomic layer of Ge", "sort": "in place of Ge", "height_over_the_boundary_A": -1.1, "neighbours": "3 Ge at 2.38 to 2.41 Å and 1 Ga at 2.53 Å", "replaces_atom": 79, "moment_muB": {"r2SCAN": null}, "counts_as_the_interface": true, "energy_eV": {"r2SCAN": null}, "band_offset_shift_eV": {"r2SCAN": null}}, {"relaxed_in": "r2SCAN", "place": "the first atomic layer of Ge", "sort": "in place of Ge", "height_over_the_boundary_A": -0.9, "neighbours": "1 As at 2.39 Å and 3 Ge at 2.43 to 2.46 Å", "replaces_atom": 82, "counts_as_the_interface": true, "energy_eV": {"r2SCAN": 0.0, "HSE06": 0.0}, "band_offset_shift_eV": {"r2SCAN": null, "HSE06": null}}], "change_in_an_electrons_potential_energy": {"about": "In r²SCAN, with the dopant on that lowest site: the median over the other atoms in slices of 4 Å, against the deep atoms of Ge.", "height_over_the_boundary_A": [-26, -22, -18, -14, -10, -6, -2, 2, 6, 10, 14, 18, 22, 26], "eV": [-0.02, -0.03, -0.04, -0.02, 0.02, 0.12, 0.3, 0.32, 0.25, 0.19, 0.14, 0.09, 0.05, 0.01]}, "why_null": ["For r²SCAN's shift, HSE06's shift and a shift in sites: the doped cell has a partly filled band or bent bands, so that the shift depends on where it's read.", "For an energy in sites and a shift in sites: a run gave no sound result."], "structures": {"about": "Cartesian positions in Å, both relaxed in r²SCAN. The doped one has the lowest site at the interface, and began from PET-MAD's relaxed structure. Atoms count from 1.", "cell": [[6.9517, 0.0, 0.0], [0.0, 9.8311, 0.0], [0.0, 0.0, 56.123]], "boundary_z": 27.78, "clean": ["Ge 0.019 -0.013 0.738", "Ge 2.336 3.264 0.738", "Ge 4.653 6.541 0.738", "Ge 4.656 8.997 0.683", "Ge 0.021 2.443 0.683", "Ge 2.338 5.720 0.683", "Ge 1.227 8.964 2.706", "Ge 3.544 2.410 2.706", "Ge 5.861 5.687 2.706", "Ge 3.544 -0.049 2.719", "Ge 5.862 3.228 2.719", "Ge 1.227 6.505 2.719", "Ge 4.695 8.970 4.725", "Ge 0.060 2.416 4.725", "Ge 2.377 5.693 4.725", "Ge 0.061 -0.043 4.710", "Ge 2.378 3.234 4.710", "Ge 4.695 6.511 4.710", "Ge 3.538 -0.044 6.728", "Ge 5.855 3.233 6.728", "Ge 1.221 6.511 6.728", "Ge 1.220 8.970 6.718", "Ge 3.537 2.415 6.718", "Ge 5.854 5.692 6.718", "Ge 0.062 -0.043 8.726", "Ge 2.379 3.234 8.726", "Ge 4.696 6.511 8.726", "Ge 4.695 8.970 8.732", "Ge 0.061 2.416 8.732", "Ge 2.378 5.693 8.733", "Ge 1.219 8.970 10.732", "Ge 3.537 2.416 10.732", "Ge 5.854 5.693 10.732", "Ge 3.538 -0.043 10.737", "Ge 5.855 3.234 10.737", "Ge 1.220 6.511 10.737", "Ge 4.695 8.970 12.743", "Ge 0.060 2.416 12.743", "Ge 2.378 5.693 12.743", "Ge 0.061 -0.044 12.738", "Ge 2.379 3.234 12.738", "Ge 4.696 6.511 12.738", "Ge 3.537 -0.043 14.748", "Ge 5.854 3.234 14.748", "Ge 1.220 6.511 14.748", "Ge 1.219 8.970 14.744", "Ge 3.536 2.416 14.744", "Ge 5.853 5.693 14.744", "Ge 0.061 -0.043 16.750", "Ge 2.378 3.234 16.750", "Ge 4.696 6.511 16.750", "Ge 4.695 8.970 16.755", "Ge 0.060 2.416 16.755", "Ge 2.377 5.693 16.755", "Ge 1.218 8.970 18.755", "Ge 3.536 2.416 18.755", "Ge 5.853 5.693 18.755", "Ge 3.537 -0.043 18.761", "Ge 5.854 3.234 18.761", "Ge 1.219 6.511 18.761", "Ge 4.695 8.970 20.769", "Ge 0.060 2.416 20.769", "Ge 2.377 5.693 20.769", "Ge 0.061 -0.043 20.759", "Ge 2.378 3.234 20.759", "Ge 4.696 6.511 20.759", "Ge 3.536 -0.043 22.777", "Ge 5.853 3.234 22.777", "Ge 1.218 6.511 22.777", "Ge 1.218 8.970 22.762", "Ge 3.535 2.416 22.762", "Ge 5.852 5.694 22.762", "Ge 0.068 -0.048 24.769", "Ge 2.385 3.229 24.769", "Ge 4.702 6.506 24.769", "Ge 4.702 8.964 24.782", "Ge 0.067 2.410 24.782", "Ge 2.384 5.687 24.782", "Ge 1.179 8.997 26.805", "Ge 3.496 2.443 26.805", "Ge 5.813 5.721 26.805", "Ge 3.494 -0.013 26.750", "Ge 5.811 3.264 26.750", "Ge 1.176 6.541 26.750", "As 4.599 9.035 28.805", "As -0.036 2.481 28.805", "As 2.282 5.759 28.805", "Ga -0.019 0.012 28.759", "Ga 2.298 3.289 28.759", "Ga 4.615 6.566 28.759", "Ga 3.405 0.049 30.794", "Ga 5.722 3.326 30.794", "Ga 1.087 6.603 30.794", "As 1.091 9.059 30.805", "As 3.408 2.505 30.805", "As 5.725 5.782 30.805", "Ga -0.062 0.042 32.807", "Ga 2.255 3.319 32.807", "Ga 4.572 6.596 32.807", "As 4.573 9.054 32.792", "As -0.061 2.500 32.792", "As 2.256 5.777 32.792", "As 1.098 9.054 34.805", "As 3.415 2.500 34.805", "As 5.732 5.777 34.805", "Ga 3.414 0.042 34.797", "Ga 5.731 3.319 34.797", "Ga 1.097 6.596 34.797", "As 4.574 9.053 36.799", "As -0.061 2.499 36.799", "As 2.257 5.776 36.800", "Ga -0.061 0.042 36.806", "Ga 2.256 3.319 36.806", "Ga 4.573 6.596 36.806", "Ga 3.414 0.042 38.802", "Ga 5.732 3.319 38.802", "Ga 1.097 6.596 38.802", "As 1.098 9.053 38.806", "As 3.416 2.499 38.806", "As 5.733 5.776 38.806", "Ga -0.061 0.042 40.807", "Ga 2.256 3.319 40.807", "Ga 4.573 6.596 40.807", "As 4.574 9.053 40.804", "As -0.060 2.499 40.804", "As 2.257 5.776 40.804", "As 1.098 9.053 42.808", "As 3.416 2.499 42.808", "As 5.733 5.776 42.808", "Ga 3.415 0.042 42.805", "Ga 5.732 3.319 42.805", "Ga 1.097 6.596 42.805", "As 4.574 9.053 44.806", "As -0.060 2.499 44.806", "As 2.257 5.776 44.806", "Ga -0.061 0.042 44.810", "Ga 2.256 3.319 44.810", "Ga 4.573 6.596 44.810", "Ga 3.414 0.042 46.806", "Ga 5.732 3.319 46.806", "Ga 1.097 6.596 46.806", "As 1.098 9.054 46.812", "As 3.415 2.500 46.812", "As 5.733 5.777 46.812", "Ga -0.062 0.042 48.815", "Ga 2.255 3.319 48.815", "Ga 4.573 6.596 48.815", "As 4.574 9.054 48.806", "As -0.061 2.500 48.806", "As 2.257 5.777 48.806", "As 1.098 9.054 50.819", "As 3.415 2.500 50.820", "As 5.732 5.777 50.820", "Ga 3.414 0.043 50.805", "Ga 5.731 3.320 50.805", "Ga 1.097 6.597 50.805", "As 4.567 9.059 52.807", "As -0.068 2.505 52.807", "As 2.250 5.782 52.807", "Ga -0.071 0.049 52.818", "Ga 2.246 3.326 52.818", "Ga 4.564 6.603 52.818", "Ga 3.457 0.012 54.852", "Ga 5.774 3.289 54.852", "Ga 1.140 6.566 54.852", "As 1.124 9.036 54.806", "As 3.441 2.481 54.806", "As 5.758 5.758 54.806"], "doped": ["Ge 0.015 0.003 0.745", "Ge 2.332 3.280 0.745", "Ge 4.650 6.557 0.745", "Ge 4.652 9.013 0.692", "Ge 0.018 2.459 0.692", "Ge 2.335 5.736 0.692", "Ge 1.218 8.983 2.716", "Ge 3.535 2.429 2.716", "Ge 5.852 5.706 2.716", "Ge 3.535 -0.030 2.726", "Ge 5.853 3.247 2.726", "Ge 1.218 6.524 2.726", "Ge 4.681 8.991 4.735", "Ge 0.047 2.437 4.735", "Ge 2.364 5.714 4.735", "Ge 0.047 -0.022 4.718", "Ge 2.364 3.255 4.718", "Ge 4.681 6.532 4.718", "Ge 3.519 -0.020 6.736", "Ge 5.837 3.257 6.736", "Ge 1.202 6.534 6.736", "Ge 1.202 8.993 6.729", "Ge 3.519 2.439 6.728", "Ge 5.836 5.716 6.729", "Ge 0.039 -0.018 8.734", "Ge 2.356 3.259 8.733", "Ge 4.673 6.536 8.734", "Ge 4.672 8.995 8.742", "Ge 0.038 2.441 8.742", "Ge 2.355 5.718 8.742", "Ge 1.192 8.997 10.743", "Ge 3.510 2.443 10.742", "Ge 5.827 5.720 10.743", "Ge 3.510 -0.016 10.745", "Ge 5.828 3.261 10.745", "Ge 1.193 6.538 10.746", "Ge 4.664 8.998 12.752", "Ge 0.030 2.445 12.752", "Ge 2.347 5.722 12.752", "Ge 0.030 -0.014 12.748", "Ge 2.348 3.263 12.747", "Ge 4.665 6.540 12.749", "Ge 3.502 -0.011 14.755", "Ge 5.821 3.265 14.758", "Ge 1.186 6.542 14.759", "Ge 1.184 9.000 14.756", "Ge 3.503 2.447 14.754", "Ge 5.820 5.723 14.756", "Ge 0.022 -0.009 16.762", "Ge 2.344 3.266 16.761", "Ge 4.660 6.545 16.763", "Ge 4.657 9.001 16.762", "Ge 0.026 2.449 16.765", "Ge 2.342 5.724 16.765", "Ge 1.178 9.002 18.766", "Ge 3.501 2.451 18.766", "Ge 5.820 5.725 18.766", "Ge 3.493 -0.006 18.766", "Ge 5.819 3.268 18.774", "Ge 1.185 6.546 18.776", "Ge 4.654 9.001 20.765", "Ge 0.031 2.452 20.777", "Ge 2.347 5.726 20.778", "Ge 0.014 -0.002 20.773", "Ge 2.349 3.269 20.776", "Ge 4.663 6.547 20.779", "Ge 3.501 -0.007 22.787", "Ge 5.829 3.263 22.797", "Ge 1.193 6.563 22.791", "Ge 1.181 9.014 22.764", "Ge 3.509 2.448 22.774", "Ge 5.838 5.718 22.769", "Ge 0.013 -0.033 24.806", "Ge 2.380 3.279 24.798", "Ge 4.698 6.567 24.785", "Ge 4.625 9.021 24.798", "Ge 0.061 2.429 24.787", "Ge 2.376 5.732 24.780", "Ge 1.214 9.043 26.780", "Ge 3.489 2.411 26.775", "Ge 5.809 5.743 26.814", "Zn 3.530 -0.014 26.847", "Ge 5.793 3.279 26.761", "Ge 1.181 6.591 26.765", "As 4.637 9.026 28.813", "As -0.015 2.473 28.790", "As 2.309 5.778 28.798", "Ga -0.003 -0.009 28.786", "Ga 2.317 3.306 28.738", "Ga 4.653 6.597 28.803", "Ga 3.490 0.028 30.809", "Ga 5.757 3.310 30.797", "Ga 1.121 6.609 30.800", "As 1.168 9.059 30.809", "As 3.444 2.490 30.781", "As 5.771 5.757 30.817", "Ga -0.003 0.031 32.809", "Ga 2.301 3.310 32.793", "Ga 4.619 6.589 32.812", "As 4.634 9.045 32.820", "As -0.013 2.485 32.791", "As 2.303 5.767 32.790", "As 1.154 9.043 34.812", "As 3.461 2.492 34.801", "As 5.780 5.767 34.811", "Ga 3.468 0.035 34.811", "Ga 5.778 3.310 34.796", "Ga 1.145 6.586 34.797", "As 4.623 9.046 36.815", "As -0.015 2.491 36.802", "As 2.302 5.769 36.804", "Ga -0.013 0.034 36.807", "Ga 2.301 3.313 36.802", "Ga 4.619 6.588 36.809", "Ga 3.458 0.037 38.810", "Ga 5.774 3.313 38.802", "Ga 1.139 6.590 38.804", "As 1.142 9.048 38.813", "As 3.457 2.494 38.808", "As 5.775 5.770 38.813", "Ga -0.023 0.038 40.810", "Ga 2.294 3.316 40.807", "Ga 4.611 6.592 40.810", "As 4.613 9.050 40.814", "As -0.023 2.496 40.809", "As 2.295 5.773 40.810", "As 1.132 9.052 42.816", "As 3.449 2.498 42.814", "As 5.766 5.775 42.816", "Ga 3.448 0.041 42.810", "Ga 5.765 3.318 42.807", "Ga 1.131 6.595 42.808", "As 4.603 9.055 44.815", "As -0.032 2.501 44.813", "As 2.285 5.778 44.814", "Ga -0.033 0.043 44.814", "Ga 2.284 3.320 44.813", "Ga 4.602 6.597 44.814", "Ga 3.438 0.046 46.811", "Ga 5.755 3.323 46.810", "Ga 1.121 6.600 46.811", "As 1.122 9.057 46.821", "As 3.439 2.503 46.820", "As 5.756 5.780 46.821", "Ga -0.043 0.048 48.820", "Ga 2.274 3.325 48.819", "Ga 4.591 6.602 48.820", "As 4.593 9.060 48.816", "As -0.042 2.506 48.815", "As 2.275 5.783 48.815", "As 1.112 9.062 50.829", "As 3.429 2.508 50.828", "As 5.746 5.785 50.829", "Ga 3.428 0.051 50.811", "Ga 5.745 3.328 50.810", "Ga 1.110 6.605 50.810", "As 4.575 9.069 52.816", "As -0.059 2.515 52.816", "As 2.258 5.792 52.816", "Ga -0.062 0.060 52.824", "Ga 2.255 3.337 52.823", "Ga 4.572 6.614 52.824", "Ga 3.459 0.025 54.858", "Ga 5.777 3.302 54.857", "Ga 1.142 6.579 54.858", "As 1.126 9.049 54.816", "As 3.443 2.495 54.816", "As 5.761 5.772 54.816"]}, "run_times": ["r²SCAN relaxation in our DFT code, 15 runs (168 atoms): 237 to 710 s each on 16 vCPUs (AMD EPYC, Intel Xeon).", "search of the dopant's sites with the learned potential PET-MAD (168 atoms): 400 s on 16 vCPUs (AMD EPYC).", "r²SCAN single point in our DFT code, 14 runs (168 atoms): 106 to 1,222 s each on 16 vCPUs (AMD EPYC).", "r²SCAN single point in our DFT code, 6 runs (168 atoms): 485 to 728 s each on 32 vCPUs (AMD EPYC).", "r²SCAN relaxation in our DFT code (168 atoms): 669 s on 32 vCPUs (AMD EPYC).", "run in our DFT code that needed a larger machine (168 atoms): 3,141 s on 60 vCPUs (Intel Xeon).", "HSE06 single point in our DFT code, 4 runs (168 atoms): 229 to 466 s each on 60 vCPUs (Intel Xeon).", "HSE06 single point in our DFT code, 4 runs (168 atoms): 191 to 297 s each on 32 vCPUs (AMD EPYC).", "r²SCAN band edges of a bulk crystal in our DFT code, 4 runs (2 atoms): 4 to 11 s each on 16 vCPUs (AMD EPYC).", "HSE06 band edges of a bulk crystal in our DFT code, 2 runs (2 atoms): 6 to 10 s each on 16 vCPUs (AMD EPYC)."]}